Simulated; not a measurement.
{"series": "S in Ge", "what_changes": "the dopant's concentration, and with it the shape of its ordered array", "about": "These values are gathered from the members' own records, and the series may have further members that aren't given here. A pair of members is compared in the methods that have both. The methods disagree on it if two put it in opposite orders, each by more than any stated margin, and it's otherwise too close to tell if one is within that margin. Signs are counted likewise. A percentage is null where the mean size is within the margin. Agreement between methods doesn't show that they're right.", "quantities": [{"quantity": "the gap between the cell's own filled and empty bands, at the undoped lattice, in eV", "methods_and_checks": ["Plane-wave PAW calculations in VASP 6.6.1 (our patched build) of ordered supercells with the undoped lattice, on r²SCAN's structures (with rVV10 in a layered host), with no spin–orbit coupling. Our own script unfolds their bands onto the host's. It's over the k-points that were run, and counts the dopant's own bands. It's negative where they overlap, and isn't given where the carriers are clearly free or a band is partly filled."], "members": [{"member": "0.781% of the Ge sites (3.4×10²⁰ cm⁻³)", "note": "In HSE06, r²SCAN, TASK and LAK its carriers are neither clearly free nor clearly bound. In HSE06 and LAK a band edge isn't well defined. In HSE06, r²SCAN and TASK the undoped host has a valley further into the gap than the edge that is followed."}, {"member": "1.56% of the Ge sites (6.8×10²⁰ cm⁻³)", "note": "In HSE06, r²SCAN, TASK and LAK its carriers are neither clearly free nor clearly bound. In HSE06 a band edge isn't well defined. In HSE06, r²SCAN and TASK the undoped host has a valley further into the gap than the edge that is followed.", "HSE06": 0.016, "TASK": -0.217, "LAK": -0.113}, {"member": "3.12% of the Ge sites (1.4×10²¹ cm⁻³)", "note": "In HSE06, r²SCAN, TASK and LAK its carriers are neither clearly free nor clearly bound. In HSE06, r²SCAN, TASK and LAK a band edge isn't well defined. In HSE06, r²SCAN and TASK the undoped host has a valley further into the gap than the edge that is followed.", "HSE06": -0.199, "TASK": -0.268, "LAK": -0.198}], "agreement": {"margin": 0.01, "all methods": {"on_each_member's_sign": {"agree": 1, "disagree": 1}, "on_each_pair's_order": {"agree": 1, "disagree": 0}}, "TASK against HSE06": {"on_each_member's_sign": {"agree": 1, "disagree": 1}, "on_each_pair's_order": {"agree": 1, "disagree": 0}, "mean_difference": -0.151, "mean_absolute_difference_as_percent_of_the_mean_size": 140.5, "mean_absolute_difference_in_changes_between_members_as_percent_of_their_mean_size": 76.3}, "LAK against HSE06": {"on_each_member's_sign": {"agree": 1, "disagree": 1}, "on_each_pair's_order": {"agree": 1, "disagree": 0}, "mean_difference": -0.064, "mean_absolute_difference_as_percent_of_the_mean_size": 60.5, "mean_absolute_difference_in_changes_between_members_as_percent_of_their_mean_size": 60.5}}}, {"quantity": "the change in the gap between the host's band edges, at the undoped lattice, in eV", "methods_and_checks": ["Plane-wave PAW calculations in VASP 6.6.1 (our patched build) of ordered supercells with the undoped lattice, on r²SCAN's structures (with rVV10 in a layered host), with no spin–orbit coupling. Our own script unfolds their bands onto the host's. None of these functionals has the carriers' dynamical screening, which narrows a real doped crystal's gap, and only the hybrid has part of their exchange. The gap's narrowing by carriers missed our check: for Si in β-Ga₂O₃ and Zn in GaAs, HSE06 gave only about 12% of that inferred from measurements, and the meta-GGAs about 5%. It missed our check on the differences between one host's dopants. The array's shape matters. For 147 dopants in two shapes of cell, scaled to one concentration, r²SCAN's change of gap differed by a median of 0.012 eV (28% of it), and for one in ten by over 0.04 eV, or more than its own size. The edges are the host's own, at Γ and at L, and each is the mean of any states that the dopant splits, at one k-point of the cell. Its own states, a split-off one or another valley may lie further into the gap."], "members": [{"member": "0.781% of the Ge sites (3.4×10²⁰ cm⁻³)", "note": "In HSE06, r²SCAN, TASK and LAK its carriers are neither clearly free nor clearly bound. In HSE06 and LAK a band edge isn't well defined. In HSE06, r²SCAN and TASK the undoped host has a valley further into the gap than the edge that is followed.", "r²SCAN": -0.026, "TASK": -0.034}, {"member": "1.56% of the Ge sites (6.8×10²⁰ cm⁻³)", "note": "In HSE06, r²SCAN, TASK and LAK its carriers are neither clearly free nor clearly bound. In HSE06 a band edge isn't well defined. In HSE06, r²SCAN and TASK the undoped host has a valley further into the gap than the edge that is followed.", "r²SCAN": -0.009, "TASK": -0.022, "LAK": -0.023}, {"member": "3.12% of the Ge sites (1.4×10²¹ cm⁻³)", "note": "In HSE06, r²SCAN, TASK and LAK its carriers are neither clearly free nor clearly bound. In HSE06, r²SCAN, TASK and LAK a band edge isn't well defined. In HSE06, r²SCAN and TASK the undoped host has a valley further into the gap than the edge that is followed."}], "agreement": {"margin": 0.01, "all methods": {"on_each_member's_sign": {"agree": 1, "disagree": 0, "too_close_to_tell": 1}, "on_each_pair's_order": {"agree": 1, "disagree": 0}}, "TASK against r²SCAN": {"on_each_member's_sign": {"agree": 1, "disagree": 0, "too_close_to_tell": 1}, "on_each_pair's_order": {"agree": 1, "disagree": 0}, "mean_difference": -0.0105, "mean_absolute_difference_as_percent_of_the_mean_size": 60.0, "mean_absolute_difference_in_changes_between_members_as_percent_of_their_mean_size": 29.4}}}, {"quantity": "the change in the gap once the lattice is free, in eV", "methods_and_checks": ["Plane-wave PAW calculations in VASP 6.6.1 (our patched build) of ordered supercells with the undoped lattice, on r²SCAN's structures (with rVV10 in a layered host), with no spin–orbit coupling. Our own script unfolds their bands onto the host's. None of these functionals has the carriers' dynamical screening, which narrows a real doped crystal's gap, and only the hybrid has part of their exchange. The gap's narrowing by carriers missed our check: for Si in β-Ga₂O₃ and Zn in GaAs, HSE06 gave only about 12% of that inferred from measurements, and the meta-GGAs about 5%. It missed our check on the differences between one host's dopants. The array's shape matters. For 147 dopants in two shapes of cell, scaled to one concentration, r²SCAN's change of gap differed by a median of 0.012 eV (28% of it), and for one in ten by over 0.04 eV, or more than its own size. The edges are the host's own, at Γ and at L, and each is the mean of any states that the dopant splits, at one k-point of the cell. Its own states, a split-off one or another valley may lie further into the gap. To that is added the undoped host's change of gap, in r²SCAN, under the strain that would free the doped cell."], "members": [{"member": "0.781% of the Ge sites (3.4×10²⁰ cm⁻³)", "note": "In HSE06, r²SCAN, TASK and LAK its carriers are neither clearly free nor clearly bound. In HSE06 and LAK a band edge isn't well defined. In HSE06, r²SCAN and TASK the undoped host has a valley further into the gap than the edge that is followed.", "r²SCAN": -0.036, "TASK": -0.043}, {"member": "1.56% of the Ge sites (6.8×10²⁰ cm⁻³)", "note": "In HSE06, r²SCAN, TASK and LAK its carriers are neither clearly free nor clearly bound. In HSE06 a band edge isn't well defined. In HSE06, r²SCAN and TASK the undoped host has a valley further into the gap than the edge that is followed.", "r²SCAN": -0.025, "TASK": -0.038, "LAK": -0.039}, {"member": "3.12% of the Ge sites (1.4×10²¹ cm⁻³)", "note": "In HSE06, r²SCAN, TASK and LAK its carriers are neither clearly free nor clearly bound. In HSE06, r²SCAN, TASK and LAK a band edge isn't well defined. In HSE06, r²SCAN and TASK the undoped host has a valley further into the gap than the edge that is followed."}], "agreement": {"margin": 0.01, "all methods": {"on_each_member's_sign": {"agree": 2, "disagree": 0}, "on_each_pair's_order": {"agree": 0, "disagree": 0, "too_close_to_tell": 1}}, "TASK against r²SCAN": {"on_each_member's_sign": {"agree": 2, "disagree": 0}, "on_each_pair's_order": {"agree": 0, "disagree": 0, "too_close_to_tell": 1}, "mean_difference": -0.01, "mean_absolute_difference_as_percent_of_the_mean_size": 32.8, "mean_absolute_difference_in_changes_between_members_as_percent_of_their_mean_size": 54.5}}}, {"quantity": "the lattice's mean linear strain over the dopants' density, in Å³", "methods_and_checks": [{"for": ["0.781% of the Ge sites (3.4×10²⁰ cm⁻³)"], "about": "r²SCAN in VASP 6.6.1 (our patched build): the stress of an ordered supercell, relaxed at the undoped lattice, over the host's stiffness. Against measured lattices, for 17 dopants in Si, Ge, diamond, GaAs, GaSb and two oxides, the median error in the strain over the dopants' density was 0.25 Å³, or 9%, with every sign right, which passed our check. In those oxides, Nb's in SrTiO₃ was 1% too large, and Sn's in In₂O₃ 37% too small. It has no layered host."}, {"for": ["1.56% of the Ge sites (6.8×10²⁰ cm⁻³)", "3.12% of the Ge sites (1.4×10²¹ cm⁻³)"], "about": "r²SCAN in VASP 6.6.1 (our patched build): the stress of an ordered supercell, relaxed at the undoped lattice, over the host's stiffness. Against measured lattices, for 17 dopants in Si, Ge, diamond, GaAs, GaSb and two oxides, the median error in the strain over the dopants' density was 0.25 Å³, or 9%, with every sign right, which passed our check. In those oxides, Nb's in SrTiO₃ was 1% too large, and Sn's in In₂O₃ 37% too small. It has no layered host. "}], "members": [{"member": "0.781% of the Ge sites (3.4×10²⁰ cm⁻³)", "note": "In HSE06, r²SCAN, TASK and LAK its carriers are neither clearly free nor clearly bound. In HSE06 and LAK a band edge isn't well defined. In HSE06, r²SCAN and TASK the undoped host has a valley further into the gap than the edge that is followed.", "r²SCAN": 2.72}, {"member": "1.56% of the Ge sites (6.8×10²⁰ cm⁻³)", "note": "In HSE06, r²SCAN, TASK and LAK its carriers are neither clearly free nor clearly bound. In HSE06 a band edge isn't well defined. In HSE06, r²SCAN and TASK the undoped host has a valley further into the gap than the edge that is followed.", "r²SCAN": 2.38}, {"member": "3.12% of the Ge sites (1.4×10²¹ cm⁻³)", "note": "In HSE06, r²SCAN, TASK and LAK its carriers are neither clearly free nor clearly bound. In HSE06, r²SCAN, TASK and LAK a band edge isn't well defined. In HSE06, r²SCAN and TASK the undoped host has a valley further into the gap than the edge that is followed.", "r²SCAN": 2.11}]}]}